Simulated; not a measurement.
{"material": "amorphous Ba₀.₅Zn₀.₅O₀.₇₃N₀.₁₈ on GaN", "family": "amorphous insulators on GaN and silicon carbide", "design": {"channel": "GaN", "host": "Ba", "guest": "Zn", "share": 0.5, "nitrogen": 0.2}, "what": "one periodic stack of amorphous Ba₀.₅Zn₀.₅O₀.₇₃N₀.₁₈ and GaN(0001), with two interfaces", "formula": "Ba30Ga120Zn30H18N132O51", "method": "Quenched from the melt with the learned potential PET-MAD, and partly relaxed in r²SCAN with the channel's inner planes held. The barriers use this stack's line-up, HSE06 edges for the channel, and dielectric-dependent PBE0 edges for the vibrating glass. The channel is two mirrored halves, whose backs are capped with hydrogen and face each other across a gap.", "check_against_measurements": {"summary": "Barriers for holes were compared with 18 photoemission values from three groups, mostly of simple oxides on GaN. A change of insulator within one group's values was 0.63 eV off, against 1.03 eV for predicting no change, but among the metal oxides alone it was hardly better than predicting no change. Barriers for electrons failed the same check (1.6 eV off, no better than no change), and oxynitrides, the interface's own dipole and the other properties are unchecked.", "properties": {"barrier for holes": {"bar": "missed, with an error in a change of 0.63 eV, where 0.5 was allowed and predicting no change gives 1.03", "least_change_taken_as_resolved": "0.65 eV"}}, "failed": {"barrier for electrons": "an error in a change of 1.63 eV, against a bar of 0.50 and 1.60 for predicting no change"}}, "known_limit": "Against 12 measured cases on GaN and SiC, ten of this method's conduction edges were within about 0.8 eV, as often high as low. MgO's was about 3 eV too low, and that of an oxide of Al and Ti 1.5 eV too high. So a change in the barrier for electrons between insulators was no better than predicting none.", "caveats": ["By our own rule, a cell is partly crystallised if its cations' strongest Bragg peak is over half a perfect crystal's. Glassy ones have 0.15 to 0.4 of it, and some lie between.", "The hybrid's gaps of these glasses can miss those of real films by about 2 eV either way. Silica's is 9.9 eV against a measured 8.9 (Afanas'ev and Stesmans, 2000), and MgO's barriers on GaN are 2.3 eV for holes and 0.1 for electrons, against a measured 1.2 and 2.8 (Supardan and colleagues, 2019)."], "against_photoemission": "This very pair wasn't compared. In the check's ZnO on GaN, the barrier for holes is 0.71 eV below one group's measured value. Nitrogen moves the valence edge, and this design may miss by another amount.", "quench_ps": 13.8, "partly_crystallised": false, "strongest_bragg_peak_of_the_cations": 0.16, "barriers_ev": {"electrons": 0.725, "holes": -0.733}, "r2scan_gap_at_one_k_point_ev": 0.738, "largest_force_left_ev_angstrom": 0.245, "structure_from_learned_potential": {"lattice_angstrom": [[9.567, 5.524, 0.0], [-9.567, 5.524, 0.0], [0.0, 0.0, 53.088]], "sites_fractional": [["Ga", 0.9973, 0.518, 0.5272], ["Ga", 0.1514, 0.8185, 0.5266], ["Ga", 0.9918, 0.9979, 0.5292], ["Ga", 0.166, 0.3372, 0.5192], ["Ga", 0.3308, 0.6647, 0.5285], ["Ga", 0.3288, 0.1643, 0.5316], ["Ga", 0.4978, 0.4935, 0.532], ["Ga", 0.6627, 0.8299, 0.5301], ["Ga", 0.4973, 0.0012, 0.5289], ["Ga", 0.668, 0.3357, 0.5284], ["Ga", 0.8481, 0.6674, 0.5246], ["Ga", 0.8331, 0.1685, 0.5314], ["N", 0.1705, 0.666, 0.5143], ["N", 0.3239, 0.9933, 0.518], ["N", 0.1609, 0.1655, 0.5168], ["N", 0.3384, 0.5019, 0.5163], ["N", 0.4978, 0.8329, 0.5169], ["N", 0.4956, 0.3286, 0.5174], ["N", 0.6707, 0.6628, 0.5189], ["N", 0.8279, 0.0002, 0.5173], ["N", 0.6663, 0.166, 0.5172], ["N", 0.8293, 0.4968, 0.5133], ["N", 0.0006, 0.8416, 0.5144], ["N", 0.9987, 0.343, 0.5179], ["Ga", 0.1677, 0.6667, 0.4784], ["Ga", 0.3327, 0.9994, 0.4803], ["Ga", 0.1665, 0.163, 0.4791], ["Ga", 0.3377, 0.5036, 0.4788], ["Ga", 0.5003, 0.8341, 0.4801], ["Ga", 0.4994, 0.3328, 0.4806], ["Ga", 0.6665, 0.6661, 0.4805], ["Ga", 0.8321, 0.9998, 0.4804], ["Ga", 0.6666, 0.1665, 0.4802], ["Ga", 0.8322, 0.4988, 0.4777], ["Ga", 0.0005, 0.835, 0.4782], ["Ga", 0.996, 0.3339, 0.4792], ["N", 0.0, 0.5, 0.4675], ["N", 0.1667, 0.8333, 0.4675], ["N", 0.0, 0.0, 0.4675], ["N", 0.1667, 0.3333, 0.4675], ["N", 0.3333, 0.6667, 0.4675], ["N", 0.3333, 0.1667, 0.4675], ["N", 0.5, 0.5, 0.4675], ["N", 0.6667, 0.8333, 0.4675], ["N", 0.5, 0.0, 0.4675], ["N", 0.6667, 0.3333, 0.4675], ["N", 0.8333, 0.6667, 0.4675], ["N", 0.8333, 0.1667, 0.4675], ["Ga", 0.0, 0.5, 0.4307], ["Ga", 0.1667, 0.8333, 0.4307], ["Ga", 0.0, 0.0, 0.4307], ["Ga", 0.1667, 0.3333, 0.4307], ["Ga", 0.3333, 0.6667, 0.4307], ["Ga", 0.3333, 0.1667, 0.4307], ["Ga", 0.5, 0.5, 0.4307], ["Ga", 0.6667, 0.8333, 0.4307], ["Ga", 0.5, 0.0, 0.4307], ["Ga", 0.6667, 0.3333, 0.4307], ["Ga", 0.8333, 0.6667, 0.4307], ["Ga", 0.8333, 0.1667, 0.4307], ["N", 0.1667, 0.6667, 0.4186], ["N", 0.3333, 1.0, 0.4186], ["N", 0.1667, 0.1667, 0.4186], ["N", 0.3333, 0.5, 0.4186], ["N", 0.5, 0.8333, 0.4186], ["N", 0.5, 0.3333, 0.4186], ["N", 0.6667, 0.6667, 0.4186], ["N", 0.8333, 1.0, 0.4186], ["N", 0.6667, 0.1667, 0.4186], ["N", 0.8333, 0.5, 0.4186], ["N", 0.0, 0.8333, 0.4186], ["N", 1.0, 0.3333, 0.4186], ["Ga", 0.1667, 0.6667, 0.3817], ["Ga", 0.3333, 1.0, 0.3817], ["Ga", 0.1667, 0.1667, 0.3817], ["Ga", 0.3333, 0.5, 0.3817], ["Ga", 0.5, 0.8333, 0.3817], ["Ga", 0.5, 0.3333, 0.3817], ["Ga", 0.6667, 0.6667, 0.3817], ["Ga", 0.8333, 1.0, 0.3817], ["Ga", 0.6667, 0.1667, 0.3817], ["Ga", 0.8333, 0.5, 0.3817], ["Ga", 0.0, 0.8333, 0.3817], ["Ga", 1.0, 0.3333, 0.3817], ["N", 0.0, 0.5, 0.3697], ["N", 0.1667, 0.8333, 0.3697], ["N", 0.0, 0.0, 0.3697], ["N", 0.1667, 0.3333, 0.3697], ["N", 0.3333, 0.6667, 0.3697], ["N", 0.3333, 0.1667, 0.3697], ["N", 0.5, 0.5, 0.3697], ["N", 0.6667, 0.8333, 0.3697], ["N", 0.5, 0.0, 0.3697], ["N", 0.6667, 0.3333, 0.3697], ["N", 0.8333, 0.6667, 0.3697], ["N", 0.8333, 0.1667, 0.3697], ["Ga", 0.0, 0.5, 0.3328], ["Ga", 0.1667, 0.8333, 0.3328], ["Ga", 0.0, 0.0, 0.3328], ["Ga", 0.1667, 0.3333, 0.3328], ["Ga", 0.3333, 0.6667, 0.3328], ["Ga", 0.3333, 0.1667, 0.3328], ["Ga", 0.5, 0.5, 0.3328], ["Ga", 0.6667, 0.8333, 0.3328], ["Ga", 0.5, 0.0, 0.3328], ["Ga", 0.6667, 0.3333, 0.3328], ["Ga", 0.8333, 0.6667, 0.3328], ["Ga", 0.8333, 0.1667, 0.3328], ["N", 0.1667, 0.6667, 0.3208], ["N", 0.3333, 1.0, 0.3208], ["N", 0.1667, 0.1667, 0.3208], ["N", 0.3333, 0.5, 0.3208], ["N", 0.5, 0.8333, 0.3208], ["N", 0.5, 0.3333, 0.3208], ["N", 0.6667, 0.6667, 0.3208], ["N", 0.8333, 1.0, 0.3208], ["N", 0.6667, 0.1667, 0.3208], ["N", 0.8333, 0.5, 0.3208], ["N", 0.0, 0.8333, 0.3208], ["N", 1.0, 0.3333, 0.3208], ["H", 0.3333, 1.0, 0.3016], ["H", 0.1667, 0.1667, 0.3016], ["H", 0.3333, 0.5, 0.3016], ["H", 0.5, 0.8333, 0.3016], ["H", 0.6667, 0.6667, 0.3016], ["H", 0.6667, 0.1667, 0.3016], ["H", 0.8333, 0.5, 0.3016], ["H", 0.0, 0.8333, 0.3016], ["H", 1.0, 0.3333, 0.3016], ["Ga", 0.0019, 0.4993, 0.0104], ["Ga", 0.1649, 0.8304, 0.9995], ["Ga", 0.9978, 0.0025, 0.9976], ["Ga", 0.1694, 0.3382, 0.9966], ["Ga", 0.3367, 0.6653, 0.0005], ["Ga", 0.3293, 0.1643, 0.9996], ["Ga", 0.5002, 0.4998, 0.9988], ["Ga", 0.6683, 0.8355, 0.0088], ["Ga", 0.5018, 0.0025, 0.9997], ["Ga", 0.6645, 0.3325, 0.9982], ["Ga", 0.8385, 0.6717, 0.9966], ["Ga", 0.8343, 0.1743, 0.9998], ["N", 0.171, 0.6676, 0.0132], ["N", 0.331, 0.9978, 0.0119], ["N", 0.1639, 0.1694, 0.0107], ["N", 0.3352, 0.4992, 0.0118], ["N", 0.4997, 0.8341, 0.0133], ["N", 0.4997, 0.3334, 0.0114], ["N", 0.67, 0.6667, 0.0113], ["N", 0.8339, 0.0061, 0.0124], ["N", 0.6667, 0.1702, 0.0124], ["N", 0.8327, 0.5013, 0.0114], ["N", 0.0003, 0.8358, 0.0111], ["N", 0.0047, 0.3329, 0.0132], ["Ga", 0.1703, 0.6703, 0.0502], ["Ga", 0.333, 0.0003, 0.0485], ["Ga", 0.1665, 0.1673, 0.0478], ["Ga", 0.3331, 0.4987, 0.0484], ["Ga", 0.4979, 0.834, 0.0501], ["Ga", 0.4995, 0.3326, 0.0483], ["Ga", 0.6668, 0.6635, 0.0493], ["Ga", 0.8367, 0.0034, 0.0497], ["Ga", 0.6665, 0.1673, 0.0487], ["Ga", 0.8293, 0.4998, 0.0493], ["Ga", 0.0, 0.834, 0.048], ["Ga", 0.0013, 0.33, 0.05], ["N", 0.0, 0.5, 0.061], ["N", 0.1667, 0.8333, 0.061], ["N", 0.0, 0.0, 0.061], ["N", 0.1667, 0.3333, 0.061], ["N", 0.3333, 0.6667, 0.061], ["N", 0.3333, 0.1667, 0.061], ["N", 0.5, 0.5, 0.061], ["N", 0.6667, 0.8333, 0.061], ["N", 0.5, 0.0, 0.061], ["N", 0.6667, 0.3333, 0.061], ["N", 0.8333, 0.6667, 0.061], ["N", 0.8333, 0.1667, 0.061], ["Ga", 0.0, 0.5, 0.0978], ["Ga", 0.1667, 0.8333, 0.0978], ["Ga", 0.0, 0.0, 0.0978], ["Ga", 0.1667, 0.3333, 0.0978], ["Ga", 0.3333, 0.6667, 0.0978], ["Ga", 0.3333, 0.1667, 0.0978], ["Ga", 0.5, 0.5, 0.0978], ["Ga", 0.6667, 0.8333, 0.0978], ["Ga", 0.5, 0.0, 0.0978], ["Ga", 0.6667, 0.3333, 0.0978], ["Ga", 0.8333, 0.6667, 0.0978], ["Ga", 0.8333, 0.1667, 0.0978], ["N", 0.1667, 0.6667, 0.1099], ["N", 0.3333, 1.0, 0.1099], ["N", 0.1667, 0.1667, 0.1099], ["N", 0.3333, 0.5, 0.1099], ["N", 0.5, 0.8333, 0.1099], ["N", 0.5, 0.3333, 0.1099], ["N", 0.6667, 0.6667, 0.1099], ["N", 0.8333, 1.0, 0.1099], ["N", 0.6667, 0.1667, 0.1099], ["N", 0.8333, 0.5, 0.1099], ["N", 0.0, 0.8333, 0.1099], ["N", 1.0, 0.3333, 0.1099], ["Ga", 0.1667, 0.6667, 0.1468], ["Ga", 0.3333, 1.0, 0.1468], ["Ga", 0.1667, 0.1667, 0.1468], ["Ga", 0.3333, 0.5, 0.1468], ["Ga", 0.5, 0.8333, 0.1468], ["Ga", 0.5, 0.3333, 0.1468], ["Ga", 0.6667, 0.6667, 0.1468], ["Ga", 0.8333, 1.0, 0.1468], ["Ga", 0.6667, 0.1667, 0.1468], ["Ga", 0.8333, 0.5, 0.1468], ["Ga", 0.0, 0.8333, 0.1468], ["Ga", 1.0, 0.3333, 0.1468], ["N", 0.0, 0.5, 0.1588], ["N", 0.1667, 0.8333, 0.1588], ["N", 0.0, 0.0, 0.1588], ["N", 0.1667, 0.3333, 0.1588], ["N", 0.3333, 0.6667, 0.1588], ["N", 0.3333, 0.1667, 0.1588], ["N", 0.5, 0.5, 0.1588], ["N", 0.6667, 0.8333, 0.1588], ["N", 0.5, 0.0, 0.1588], ["N", 0.6667, 0.3333, 0.1588], ["N", 0.8333, 0.6667, 0.1588], ["N", 0.8333, 0.1667, 0.1588], ["Ga", 0.0, 0.5, 0.1957], ["Ga", 0.1667, 0.8333, 0.1957], ["Ga", 0.0, 0.0, 0.1957], ["Ga", 0.1667, 0.3333, 0.1957], ["Ga", 0.3333, 0.6667, 0.1957], ["Ga", 0.3333, 0.1667, 0.1957], ["Ga", 0.5, 0.5, 0.1957], ["Ga", 0.6667, 0.8333, 0.1957], ["Ga", 0.5, 0.0, 0.1957], ["Ga", 0.6667, 0.3333, 0.1957], ["Ga", 0.8333, 0.6667, 0.1957], ["Ga", 0.8333, 0.1667, 0.1957], ["N", 0.1667, 0.6667, 0.2077], ["N", 0.3333, 1.0, 0.2077], ["N", 0.1667, 0.1667, 0.2077], ["N", 0.3333, 0.5, 0.2077], ["N", 0.5, 0.8333, 0.2077], ["N", 0.5, 0.3333, 0.2077], ["N", 0.6667, 0.6667, 0.2077], ["N", 0.8333, 1.0, 0.2077], ["N", 0.6667, 0.1667, 0.2077], ["N", 0.8333, 0.5, 0.2077], ["N", 0.0, 0.8333, 0.2077], ["N", 1.0, 0.3333, 0.2077], ["H", 0.3333, 1.0, 0.227], ["H", 0.1667, 0.1667, 0.227], ["H", 0.3333, 0.5, 0.227], ["H", 0.5, 0.8333, 0.227], ["H", 0.6667, 0.6667, 0.227], ["H", 0.6667, 0.1667, 0.227], ["H", 0.8333, 0.5, 0.227], ["H", 0.0, 0.8333, 0.227], ["H", 1.0, 0.3333, 0.227], ["O", 0.7351, 0.1861, 0.801], ["O", 0.6267, 0.8969, 0.753], ["Ba", 0.3721, 0.912, 0.648], ["O", 0.3125, 0.5859, 0.849], ["N", 0.2088, 0.9364, 0.6083], ["Zn", 0.6459, 0.2694, 0.6956], ["Ba", 0.7072, 0.6045, 0.7826], ["Zn", 0.6702, 0.1651, 0.9511], ["O", 0.3427, 0.9935, 0.8027], ["O", 0.7016, 0.73, 0.6211], ["Ba", 0.514, 0.956, 0.8241], ["N", 0.9095, 0.4232, 0.852], ["O", 0.5349, 0.9185, 0.8706], ["O", 0.622, 0.65, 0.826], ["Ba", 0.7041, 0.2312, 0.5928], ["Zn", 0.3362, 0.8252, 0.9536], ["Ba", 0.3657, 0.4314, 0.8823], ["Ba", 0.1184, 0.6022, 0.8201], ["Zn", 0.7297, 0.8281, 0.7332], ["O", 0.4791, 0.4814, 0.5664], ["O", 0.499, 0.0079, 0.5645], ["O", 0.7059, 0.1214, 0.9172], ["O", 0.9188, 0.5491, 0.9088], ["O", 0.158, 0.7892, 0.9656], ["O", 0.5628, 0.1262, 0.6701], ["O", 0.2767, 0.2624, 0.7187], ["Ba", 0.1432, 0.6656, 0.5951], ["N", 0.1305, 0.792, 0.7183], ["Zn", 0.6439, 0.5054, 0.8426], ["O", 0.5956, 0.3686, 0.6088], ["Zn", 0.4818, 0.328, 0.9503], ["O", 0.8658, 0.8267, 0.7542], ["Zn", 0.3579, 0.0229, 0.5831], ["Zn", 0.2327, 0.7042, 0.7156], ["Ba", 0.5332, 0.9603, 0.7109], ["N", 0.5807, 0.3224, 0.8301], ["Zn", 0.2021, 0.1957, 0.6853], ["O", 0.126, 0.1296, 0.7781], ["O", 0.5426, 0.1795, 0.7282], ["Zn", 0.1236, 0.9887, 0.5818], ["O", 0.3143, 0.3226, 0.6163], ["Ba", 0.7122, 0.3202, 0.8879], ["Zn", 0.1538, 0.0394, 0.632], ["Zn", 0.4757, 0.3181, 0.725], ["Ba", 0.7342, 0.597, 0.5841], ["Ba", 0.694, 0.5848, 0.9223], ["N", 0.0943, 0.2806, 0.8853], ["Zn", 0.3582, 0.1216, 0.8998], ["O", 0.2083, 0.3571, 0.67], ["Zn", 0.1499, 0.3007, 0.636], ["Zn", 0.1205, 0.8564, 0.6852], ["O", 0.4826, 0.3091, 0.9136], ["O", 0.3008, 0.6534, 0.5626], ["Zn", 0.9365, 0.6072, 0.8713], ["Zn", 0.3925, 0.0597, 0.9475], ["O", 0.9711, 0.965, 0.5635], ["Zn", 0.9107, 0.3318, 0.7272], ["O", 0.8495, 0.2225, 0.9668], ["O", 0.3743, 0.6578, 0.793], ["Ba", 0.443, 0.5943, 0.6111], ["O", 0.422, 0.8149, 0.6098], ["N", 0.3493, 0.9579, 0.9157], ["Zn", 0.0042, 0.3474, 0.8668], ["Zn", 0.4186, 0.2058, 0.8455], ["Ba", 0.0349, 0.8711, 0.9344], ["Zn", 0.7712, 0.3422, 0.8251], ["Ba", 0.9597, 0.5064, 0.9515], ["Ba", 0.8386, 0.6074, 0.7119], ["O", 0.8674, 0.1844, 0.5651], ["O", 0.6293, 0.8061, 0.564], ["N", 0.9675, 0.2974, 0.7561], ["O", 0.1687, 0.3709, 0.9626], ["O", 0.346, 0.6472, 0.7332], ["O", 0.0256, 0.108, 0.622], ["Zn", 0.1529, 0.931, 0.8627], ["Ba", 0.4781, 0.297, 0.6507], ["O", 0.855, 0.4907, 0.7945], ["O", 0.9952, 0.9803, 0.8465], ["O", 0.737, 0.5838, 0.8731], ["O", 0.8483, 0.6621, 0.9627], ["O", 0.9625, 0.6916, 0.6692], ["Zn", 0.8768, 0.3556, 0.7783], ["Ba", 0.2501, 0.3815, 0.761], ["Zn", 0.4714, 0.824, 0.575], ["N", 0.1709, 0.0306, 0.6683], ["O", 0.0028, 0.6689, 0.5507], ["O", 0.3228, 0.161, 0.9647], ["Ba", 0.2789, 0.7109, 0.8867], ["N", 0.303, 0.1513, 0.5664], ["Ba", 0.5244, 0.2057, 0.7781], ["O", 0.5871, 0.4158, 0.6941], ["Ba", 0.9795, 0.1748, 0.932], ["O", 0.4301, 0.6102, 0.9168], ["O", 0.5017, 0.5008, 0.964], ["O", 0.6926, 0.7806, 0.6997], ["Ba", 0.7974, 0.9627, 0.5968], ["O", 0.3115, 0.7105, 0.6802], ["O", 0.853, 0.3765, 0.6993], ["Ba", 0.6359, 0.8441, 0.9438], ["Ba", 0.4264, 0.5579, 0.696], ["Zn", 0.4392, 0.6182, 0.8235], ["O", 0.5186, 0.4234, 0.7565], ["Zn", 0.5313, 0.9992, 0.9013], ["Ba", 0.1309, 0.0048, 0.7378], ["Zn", 0.4527, 0.7417, 0.7625], ["N", 0.2736, 0.1278, 0.8681], ["Zn", 0.0907, 0.1421, 0.8653], ["O", 0.7228, 0.3849, 0.5606], ["Ba", 0.0613, 0.5083, 0.6657], ["Ba", 0.13, 0.2909, 0.5807], ["Ba", 0.8456, 0.834, 0.6589], ["Zn", 0.4301, 0.3087, 0.5877], ["Ba", 0.1033, 0.9428, 0.806], ["O", 0.66, 0.3344, 0.9629], ["Ba", 0.8626, 0.0605, 0.78], ["Ba", 0.7526, 0.8395, 0.8675], ["N", 0.1047, 0.7524, 0.8558], ["Zn", 0.3418, 0.5143, 0.9477], ["O", 0.9614, 0.9952, 0.9644], ["O", 0.3607, 0.6783, 0.9662], ["O", 0.8092, 0.8515, 0.9134], ["O", 0.1126, 0.4437, 0.6187], ["N", 0.5097, 0.9948, 0.9647]]}, "structure_after_r2scan": {"lattice_angstrom": [[9.567, 5.524, 0.0], [-9.567, 5.524, 0.0], [0.0, 0.0, 53.088]], "sites_fractional": [["Ga", 0.9987, 0.5186, 0.5277], ["Ga", 0.1524, 0.8184, 0.5273], ["Ga", 0.9946, 0.9977, 0.5298], ["Ga", 0.1667, 0.3363, 0.5198], ["Ga", 0.3316, 0.665, 0.5289], ["Ga", 0.3325, 0.1655, 0.532], ["Ga", 0.5005, 0.4943, 0.5319], ["Ga", 0.6656, 0.8311, 0.5305], ["Ga", 0.4989, 0.9997, 0.5296], ["Ga", 0.6706, 0.3371, 0.5285], ["Ga", 0.8498, 0.6678, 0.5253], ["Ga", 0.8374, 0.1701, 0.5319], ["N", 0.1716, 0.6666, 0.5144], ["N", 0.3264, 0.9936, 0.5183], ["N", 0.1636, 0.1655, 0.517], ["N", 0.3391, 0.5017, 0.5165], ["N", 0.4998, 0.8323, 0.5171], ["N", 0.4979, 0.3294, 0.5172], ["N", 0.6724, 0.6639, 0.5187], ["N", 0.8312, 0.0013, 0.5175], ["N", 0.6683, 0.1659, 0.5177], ["N", 0.832, 0.4983, 0.5133], ["N", 0.0022, 0.8412, 0.5145], ["N", 0.0003, 0.3437, 0.5175], ["Ga", 0.1677, 0.6668, 0.4787], ["Ga", 0.3328, 0.9992, 0.4808], ["Ga", 0.1666, 0.163, 0.4795], ["Ga", 0.3376, 0.5035, 0.4792], ["Ga", 0.5004, 0.8341, 0.4804], ["Ga", 0.4997, 0.3329, 0.4807], ["Ga", 0.6671, 0.6663, 0.4808], ["Ga", 0.8325, 1.0, 0.4807], ["Ga", 0.6668, 0.1663, 0.4807], ["Ga", 0.8325, 0.4991, 0.4779], ["Ga", 0.0006, 0.8349, 0.4786], ["Ga", 0.9962, 0.3343, 0.4795], ["N", 0.0, 0.5, 0.4675], ["N", 0.1667, 0.8333, 0.4675], ["N", 0.0, 0.0, 0.4675], ["N", 0.1667, 0.3333, 0.4675], ["N", 0.3333, 0.6667, 0.4675], ["N", 0.3333, 0.1667, 0.4675], ["N", 0.5, 0.5, 0.4675], ["N", 0.6667, 0.8333, 0.4675], ["N", 0.5, 0.0, 0.4675], ["N", 0.6667, 0.3333, 0.4675], ["N", 0.8333, 0.6667, 0.4675], ["N", 0.8333, 0.1667, 0.4675], ["Ga", 0.0, 0.5, 0.4307], ["Ga", 0.1667, 0.8333, 0.4307], ["Ga", 0.0, 0.0, 0.4307], ["Ga", 0.1667, 0.3333, 0.4307], ["Ga", 0.3333, 0.6667, 0.4307], ["Ga", 0.3333, 0.1667, 0.4307], ["Ga", 0.5, 0.5, 0.4307], ["Ga", 0.6667, 0.8333, 0.4307], ["Ga", 0.5, 0.0, 0.4307], ["Ga", 0.6667, 0.3333, 0.4307], ["Ga", 0.8333, 0.6667, 0.4307], ["Ga", 0.8333, 0.1667, 0.4307], ["N", 0.1667, 0.6667, 0.4186], ["N", 0.3333, 1.0, 0.4186], ["N", 0.1667, 0.1667, 0.4186], ["N", 0.3333, 0.5, 0.4186], ["N", 0.5, 0.8333, 0.4186], ["N", 0.5, 0.3333, 0.4186], ["N", 0.6667, 0.6667, 0.4186], ["N", 0.8333, 1.0, 0.4186], ["N", 0.6667, 0.1667, 0.4186], ["N", 0.8333, 0.5, 0.4186], ["N", 0.0, 0.8333, 0.4186], ["N", 1.0, 0.3333, 0.4186], ["Ga", 0.1667, 0.6667, 0.3817], ["Ga", 0.3333, 1.0, 0.3817], ["Ga", 0.1667, 0.1667, 0.3817], ["Ga", 0.3333, 0.5, 0.3817], ["Ga", 0.5, 0.8333, 0.3817], ["Ga", 0.5, 0.3333, 0.3817], ["Ga", 0.6667, 0.6667, 0.3817], ["Ga", 0.8333, 1.0, 0.3817], ["Ga", 0.6667, 0.1667, 0.3817], ["Ga", 0.8333, 0.5, 0.3817], ["Ga", 0.0, 0.8333, 0.3817], ["Ga", 1.0, 0.3333, 0.3817], ["N", 0.0, 0.5, 0.3697], ["N", 0.1667, 0.8333, 0.3697], ["N", 0.0, 0.0, 0.3697], ["N", 0.1667, 0.3333, 0.3697], ["N", 0.3333, 0.6667, 0.3697], ["N", 0.3333, 0.1667, 0.3697], ["N", 0.5, 0.5, 0.3697], ["N", 0.6667, 0.8333, 0.3697], ["N", 0.5, 0.0, 0.3697], ["N", 0.6667, 0.3333, 0.3697], ["N", 0.8333, 0.6667, 0.3697], ["N", 0.8333, 0.1667, 0.3697], ["Ga", 0.0, 0.5, 0.3328], ["Ga", 0.1667, 0.8333, 0.3328], ["Ga", 0.0, 0.0, 0.3328], ["Ga", 0.1667, 0.3333, 0.3328], ["Ga", 0.3333, 0.6667, 0.3328], ["Ga", 0.3333, 0.1667, 0.3328], ["Ga", 0.5, 0.5, 0.3328], ["Ga", 0.6667, 0.8333, 0.3328], ["Ga", 0.5, 0.0, 0.3328], ["Ga", 0.6667, 0.3333, 0.3328], ["Ga", 0.8333, 0.6667, 0.3328], ["Ga", 0.8333, 0.1667, 0.3328], ["N", 0.1667, 0.6667, 0.3208], ["N", 0.3333, 1.0, 0.3208], ["N", 0.1667, 0.1667, 0.3208], ["N", 0.3333, 0.5, 0.3208], ["N", 0.5, 0.8333, 0.3208], ["N", 0.5, 0.3333, 0.3208], ["N", 0.6667, 0.6667, 0.3208], ["N", 0.8333, 1.0, 0.3208], ["N", 0.6667, 0.1667, 0.3208], ["N", 0.8333, 0.5, 0.3208], ["N", 0.0, 0.8333, 0.3208], ["N", 1.0, 0.3333, 0.3208], ["H", 0.3333, 1.0, 0.3016], ["H", 0.1667, 0.1667, 0.3016], ["H", 0.3333, 0.5, 0.3016], ["H", 0.5, 0.8333, 0.3016], ["H", 0.6667, 0.6667, 0.3016], ["H", 0.6667, 0.1667, 0.3016], ["H", 0.8333, 0.5, 0.3016], ["H", 0.0, 0.8333, 0.3016], ["H", 1.0, 0.3333, 0.3016], ["Ga", 0.0012, 0.4984, 0.0095], ["Ga", 0.1652, 0.8296, 0.9991], ["Ga", 0.9962, 0.0, 0.9975], ["Ga", 0.168, 0.3358, 0.9965], ["Ga", 0.3348, 0.6636, 0.9994], ["Ga", 0.3279, 0.1615, 0.9994], ["Ga", 0.4989, 0.4974, 0.9985], ["Ga", 0.6679, 0.8348, 0.0082], ["Ga", 0.5007, 1.0, 0.9991], ["Ga", 0.6631, 0.3298, 0.9979], ["Ga", 0.8383, 0.6694, 0.9962], ["Ga", 0.8332, 0.1728, 0.9994], ["N", 0.1705, 0.6663, 0.0131], ["N", 0.3309, 0.9966, 0.0119], ["N", 0.163, 0.1675, 0.0107], ["N", 0.3342, 0.4982, 0.0116], ["N", 0.498, 0.831, 0.013], ["N", 0.4984, 0.3313, 0.0114], ["N", 0.6693, 0.6656, 0.011], ["N", 0.8333, 0.0053, 0.0124], ["N", 0.6657, 0.1681, 0.0123], ["N", 0.8313, 0.4991, 0.0115], ["N", 0.9998, 0.834, 0.0111], ["N", 0.0038, 0.3319, 0.013], ["Ga", 0.1701, 0.6699, 0.0498], ["Ga", 0.333, 0.0001, 0.0483], ["Ga", 0.1664, 0.1671, 0.0476], ["Ga", 0.3329, 0.4989, 0.048], ["Ga", 0.4976, 0.8336, 0.0496], ["Ga", 0.4993, 0.3323, 0.0481], ["Ga", 0.6669, 0.6635, 0.0489], ["Ga", 0.8364, 0.0034, 0.0494], ["Ga", 0.6662, 0.1671, 0.0484], ["Ga", 0.8293, 0.4996, 0.049], ["Ga", 0.0001, 0.8338, 0.0477], ["Ga", 0.0013, 0.3301, 0.0496], ["N", 0.0, 0.5, 0.061], ["N", 0.1667, 0.8333, 0.061], ["N", 0.0, 0.0, 0.061], ["N", 0.1667, 0.3333, 0.061], ["N", 0.3333, 0.6667, 0.061], ["N", 0.3333, 0.1667, 0.061], ["N", 0.5, 0.5, 0.061], ["N", 0.6667, 0.8333, 0.061], ["N", 0.5, 0.0, 0.061], ["N", 0.6667, 0.3333, 0.061], ["N", 0.8333, 0.6667, 0.061], ["N", 0.8333, 0.1667, 0.061], ["Ga", 0.0, 0.5, 0.0978], ["Ga", 0.1667, 0.8333, 0.0978], ["Ga", 0.0, 0.0, 0.0978], ["Ga", 0.1667, 0.3333, 0.0978], ["Ga", 0.3333, 0.6667, 0.0978], ["Ga", 0.3333, 0.1667, 0.0978], ["Ga", 0.5, 0.5, 0.0978], ["Ga", 0.6667, 0.8333, 0.0978], ["Ga", 0.5, 0.0, 0.0978], ["Ga", 0.6667, 0.3333, 0.0978], ["Ga", 0.8333, 0.6667, 0.0978], ["Ga", 0.8333, 0.1667, 0.0978], ["N", 0.1667, 0.6667, 0.1099], ["N", 0.3333, 1.0, 0.1099], ["N", 0.1667, 0.1667, 0.1099], ["N", 0.3333, 0.5, 0.1099], ["N", 0.5, 0.8333, 0.1099], ["N", 0.5, 0.3333, 0.1099], ["N", 0.6667, 0.6667, 0.1099], ["N", 0.8333, 1.0, 0.1099], ["N", 0.6667, 0.1667, 0.1099], ["N", 0.8333, 0.5, 0.1099], ["N", 0.0, 0.8333, 0.1099], ["N", 1.0, 0.3333, 0.1099], ["Ga", 0.1667, 0.6667, 0.1468], ["Ga", 0.3333, 1.0, 0.1468], ["Ga", 0.1667, 0.1667, 0.1468], ["Ga", 0.3333, 0.5, 0.1468], ["Ga", 0.5, 0.8333, 0.1468], ["Ga", 0.5, 0.3333, 0.1468], ["Ga", 0.6667, 0.6667, 0.1468], ["Ga", 0.8333, 1.0, 0.1468], ["Ga", 0.6667, 0.1667, 0.1468], ["Ga", 0.8333, 0.5, 0.1468], ["Ga", 0.0, 0.8333, 0.1468], ["Ga", 1.0, 0.3333, 0.1468], ["N", 0.0, 0.5, 0.1588], ["N", 0.1667, 0.8333, 0.1588], ["N", 0.0, 0.0, 0.1588], ["N", 0.1667, 0.3333, 0.1588], ["N", 0.3333, 0.6667, 0.1588], ["N", 0.3333, 0.1667, 0.1588], ["N", 0.5, 0.5, 0.1588], ["N", 0.6667, 0.8333, 0.1588], ["N", 0.5, 0.0, 0.1588], ["N", 0.6667, 0.3333, 0.1588], ["N", 0.8333, 0.6667, 0.1588], ["N", 0.8333, 0.1667, 0.1588], ["Ga", 0.0, 0.5, 0.1957], ["Ga", 0.1667, 0.8333, 0.1957], ["Ga", 0.0, 0.0, 0.1957], ["Ga", 0.1667, 0.3333, 0.1957], ["Ga", 0.3333, 0.6667, 0.1957], ["Ga", 0.3333, 0.1667, 0.1957], ["Ga", 0.5, 0.5, 0.1957], ["Ga", 0.6667, 0.8333, 0.1957], ["Ga", 0.5, 0.0, 0.1957], ["Ga", 0.6667, 0.3333, 0.1957], ["Ga", 0.8333, 0.6667, 0.1957], ["Ga", 0.8333, 0.1667, 0.1957], ["N", 0.1667, 0.6667, 0.2077], ["N", 0.3333, 1.0, 0.2077], ["N", 0.1667, 0.1667, 0.2077], ["N", 0.3333, 0.5, 0.2077], ["N", 0.5, 0.8333, 0.2077], ["N", 0.5, 0.3333, 0.2077], ["N", 0.6667, 0.6667, 0.2077], ["N", 0.8333, 1.0, 0.2077], ["N", 0.6667, 0.1667, 0.2077], ["N", 0.8333, 0.5, 0.2077], ["N", 0.0, 0.8333, 0.2077], ["N", 1.0, 0.3333, 0.2077], ["H", 0.3333, 1.0, 0.227], ["H", 0.1667, 0.1667, 0.227], ["H", 0.3333, 0.5, 0.227], ["H", 0.5, 0.8333, 0.227], ["H", 0.6667, 0.6667, 0.227], ["H", 0.6667, 0.1667, 0.227], ["H", 0.8333, 0.5, 0.227], ["H", 0.0, 0.8333, 0.227], ["H", 1.0, 0.3333, 0.227], ["O", 0.7167, 0.1645, 0.8014], ["O", 0.626, 0.8831, 0.7554], ["Ba", 0.3858, 0.9174, 0.6504], ["O", 0.2883, 0.537, 0.8495], ["N", 0.2183, 0.9406, 0.609], ["Zn", 0.6637, 0.2768, 0.6974], ["Ba", 0.7117, 0.5944, 0.7866], ["Zn", 0.6676, 0.1571, 0.9506], ["O", 0.3522, 0.017, 0.815], ["O", 0.72, 0.7411, 0.6228], ["Ba", 0.5167, 0.9362, 0.8242], ["N", 0.8973, 0.3956, 0.8524], ["O", 0.5302, 0.8887, 0.8714], ["O", 0.6186, 0.647, 0.8284], ["Ba", 0.7048, 0.2291, 0.592], ["Zn", 0.3314, 0.8193, 0.9504], ["Ba", 0.3444, 0.3864, 0.8816], ["Ba", 0.1057, 0.5653, 0.8199], ["Zn", 0.7374, 0.8205, 0.7383], ["O", 0.4844, 0.4828, 0.5661], ["O", 0.5004, 0.0001, 0.5649], ["O", 0.6989, 0.108, 0.9167], ["O", 0.9182, 0.5293, 0.909], ["O", 0.1573, 0.7873, 0.9657], ["O", 0.5742, 0.13, 0.6725], ["O", 0.2889, 0.2726, 0.7198], ["Ba", 0.1513, 0.6737, 0.597], ["N", 0.155, 0.8108, 0.7221], ["Zn", 0.6387, 0.4976, 0.845], ["O", 0.6107, 0.3741, 0.6095], ["Zn", 0.4771, 0.322, 0.9504], ["O", 0.8713, 0.8279, 0.7621], ["Zn", 0.364, 0.0236, 0.5834], ["Zn", 0.2431, 0.7065, 0.7201], ["Ba", 0.537, 0.9737, 0.7161], ["N", 0.5726, 0.3218, 0.8304], ["Zn", 0.2267, 0.2052, 0.6863], ["O", 0.1664, 0.1208, 0.778], ["O", 0.5616, 0.1946, 0.7309], ["Zn", 0.1333, 0.0041, 0.5834], ["O", 0.3342, 0.3405, 0.6152], ["Ba", 0.7012, 0.3027, 0.8871], ["Zn", 0.1678, 0.0408, 0.6337], ["Zn", 0.488, 0.3245, 0.7266], ["Ba", 0.7365, 0.603, 0.5849], ["Ba", 0.6921, 0.5722, 0.9214], ["N", 0.0719, 0.2321, 0.8835], ["Zn", 0.3485, 0.0969, 0.899], ["O", 0.2618, 0.3753, 0.6684], ["Zn", 0.1695, 0.3044, 0.6366], ["Zn", 0.1408, 0.8613, 0.6881], ["O", 0.4716, 0.2831, 0.9143], ["O", 0.2995, 0.6523, 0.5628], ["Zn", 0.9373, 0.5857, 0.8712], ["Zn", 0.3954, 0.0581, 0.947], ["O", 0.9773, 0.9621, 0.5637], ["Zn", 0.9194, 0.3176, 0.7295], ["O", 0.8479, 0.2207, 0.9665], ["O", 0.382, 0.6826, 0.7987], ["Ba", 0.4535, 0.6029, 0.6218], ["O", 0.4273, 0.8106, 0.6113], ["N", 0.3432, 0.935, 0.9165], ["Zn", 0.9874, 0.3102, 0.866], ["Zn", 0.4025, 0.1644, 0.8403], ["Ba", 0.0324, 0.8648, 0.9343], ["Zn", 0.7564, 0.3269, 0.8252], ["Ba", 0.9631, 0.4997, 0.9512], ["Ba", 0.8549, 0.6059, 0.7151], ["O", 0.8814, 0.1933, 0.5652], ["O", 0.6413, 0.8136, 0.5645], ["N", 0.9649, 0.2657, 0.7582], ["O", 0.1631, 0.3629, 0.9625], ["O", 0.3379, 0.6295, 0.7379], ["O", 0.0478, 0.1164, 0.6214], ["Zn", 0.1758, 0.9062, 0.8628], ["Ba", 0.4964, 0.3065, 0.6522], ["O", 0.8504, 0.4671, 0.7942], ["O", 0.9632, 0.9788, 0.8354], ["O", 0.7463, 0.578, 0.874], ["O", 0.8467, 0.6547, 0.9625], ["O", 0.9889, 0.6937, 0.6713], ["Zn", 0.8585, 0.3193, 0.7786], ["Ba", 0.2529, 0.3723, 0.7628], ["Zn", 0.4767, 0.8139, 0.5767], ["N", 0.1827, 0.0333, 0.67], ["O", 0.0056, 0.669, 0.5511], ["O", 0.3187, 0.1532, 0.9647], ["Ba", 0.2781, 0.6808, 0.8865], ["N", 0.3129, 0.1555, 0.5669], ["Ba", 0.5028, 0.204, 0.7807], ["O", 0.6032, 0.4213, 0.6956], ["Ba", 0.9674, 0.1592, 0.9306], ["O", 0.4234, 0.5865, 0.9158], ["O", 0.4985, 0.4961, 0.9639], ["O", 0.7352, 0.7705, 0.7047], ["Ba", 0.8145, 0.9722, 0.5976], ["O", 0.3327, 0.7191, 0.6835], ["O", 0.8722, 0.3768, 0.7017], ["Ba", 0.628, 0.8271, 0.9432], ["Ba", 0.4484, 0.5657, 0.7008], ["Zn", 0.4328, 0.6033, 0.8267], ["O", 0.523, 0.4336, 0.7578], ["Zn", 0.5244, 0.9778, 0.9009], ["Ba", 0.1064, 0.0092, 0.7363], ["Zn", 0.4512, 0.7324, 0.766], ["N", 0.2624, 0.0992, 0.8674], ["Zn", 0.0778, 0.107, 0.8599], ["O", 0.7275, 0.3886, 0.5604], ["Ba", 0.0833, 0.5141, 0.6688], ["Ba", 0.1589, 0.3254, 0.5812], ["Ba", 0.8675, 0.8335, 0.6615], ["Zn", 0.443, 0.3149, 0.5882], ["Ba", 0.0975, 0.9139, 0.8049], ["O", 0.6552, 0.3272, 0.9629], ["Ba", 0.8676, 0.0412, 0.7876], ["Ba", 0.7551, 0.8316, 0.8668], ["N", 0.1055, 0.7268, 0.8546], ["Zn", 0.3345, 0.5029, 0.9469], ["O", 0.9535, 0.9855, 0.9646], ["O", 0.3515, 0.6706, 0.965], ["O", 0.8048, 0.8388, 0.9141], ["O", 0.1313, 0.4532, 0.6207], ["N", 0.5074, 0.9872, 0.9644]]}, "definitions": "The barrier for holes is the channel's valence edge less the insulator's, and that for electrons is the insulator's conduction edge less the channel's. By our own rule, the glass's valence edge passes over one filled level for every 20 anions, which in oxides usually puts it 0.2 to 0.7 eV under the highest, and with nitrogen can put it further. Its conduction edge passes over up to as many empty levels that are spread over fewer than ten atoms.", "run_times": ["r²SCAN and HSE06 on the channel's crystal (4 atoms): 11 s on 16 vCPUs (Intel Xeon).", "melt, quench and vibrations of the glass with PET-MAD, 6 runs (111 atoms): 1,650 to 3,143 s each on 4 vCPUs (AMD EPYC).", "r²SCAN relaxation of the glass in the DFT code, 6 runs (111 atoms): 178 to 2,429 s each on 16 vCPUs (AMD EPYC, Intel Xeon).", "levels of the glass in the DFT code, once with HSE06 and twice with dielectric-dependent PBE0, 6 runs (111 atoms): 497 to 896 s each on 16 vCPUs (AMD EPYC).", "melt and quench of the insulator on the channel with PET-MAD, 10 runs (291 atoms): 720 to 1,824 s each on 16 vCPUs (AMD EPYC, Intel Xeon).", "r²SCAN relaxation of the stack in the DFT code, 10 runs (381 atoms): 644 to 1,978 s each on 16 vCPUs (AMD EPYC, Intel Xeon)."]}